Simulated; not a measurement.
{"formula": "In8Ga2Bi", "space_group": "C2/m", "property": "orbital make-up of the electronic states", "method": {"name": "r²SCAN, with Löwdin's projections of the states", "program": "our DFT code", "known_error": "In our tests on 61 crystals, our DFT code and VASP agreed within 0.05 eV on a centre and 1 point on a share nine times in ten, but another choice of orbitals often changes a share by 10 to 60% of itself, and typically moves a centre by 0.1 eV, or by 0.3 for an early metal's d and 0.7 for a metal's p."}, "notes": ["Our DFT code projects the states on free atoms' orbitals, made orthogonal by Löwdin's method, and our own script averages over energy, so counts and shares are approximate.", "A shell's centre is the mean energy of the middle 80% of its filled states, over all its element's atoms, and its marks are the means around their 10% and 90% points. Its count includes its share of the bonds, so a formally empty shell has one too.", "Energies are from the Fermi level, and states are counted down to −17 eV. A shell may have gaps between its marks, so its centre is a mean and needn't be a level. Weight in a distant band can pull a mark far out, and the centre too.", "Densities of states are of both spins, and are converged to about 5%, except beside narrow peaks and in dips. Those at the Fermi level are averaged over about 0.1 eV, so beside a steep edge they take in its tail.", "The rest of the states lies in shells that aren't named, such as most elements' outer s, or in no orbital, as between the atoms.", "These states are calculated without spin–orbit coupling, which would split Bi 6p and In 5p."], "values": {"filled_shells": {"In 5s": {"electrons_per_atom": 1.3, "centre_eV": -4.6, "lower_mark_eV": -8.3, "upper_mark_eV": -1.1}, "In 5p": {"electrons_per_atom": 1.7, "centre_eV": -3.64, "lower_mark_eV": null, "upper_mark_eV": -0.6}, "Ga 4s": {"electrons_per_atom": 1.3, "centre_eV": -5.53, "lower_mark_eV": -9.2, "upper_mark_eV": -1.3}, "Ga 4p": {"electrons_per_atom": 1.9, "centre_eV": -3.66, "lower_mark_eV": -7.7, "upper_mark_eV": -0.6}, "Bi 6s": {"electrons_per_atom": 1.8, "centre_eV": -10.64, "lower_mark_eV": -11.6, "upper_mark_eV": -4.6}, "Bi 6p": {"electrons_per_atom": 2.9, "centre_eV": -2.56, "lower_mark_eV": -6.3, "upper_mark_eV": -0.5}}, "states_at_the_fermi_level_per_eV_per_atom": 0.45, "mean_states_per_eV_per_atom_in_ranges_from_the_fermi_level": {"−1.5 to 0 eV": 0.44, "−0.3 to 0 eV": 0.44, "0 to 0.3 eV": 0.42, "0 to 1.5 eV": 0.46}, "shares_at_the_fermi_level_percent": {"In 5p": 48, "In 5s": 20, "Bi 6p": 12, "Ga 4p": 12, "Ga 4s": 4, "Bi 6s": 1, "the rest": 2}, "states_at_the_fermi_level_per_eV_per_atom_of_its_element": {"In 5s": 0.13, "In 5p": 0.3, "Ga 4s": 0.11, "Ga 4p": 0.3, "Bi 6s": 0.039, "Bi 6p": 0.61}}, "structure": {"cell": {"a": 16.035, "b": 6.297, "c": 5.759, "beta": 102.18}, "sites": [["In", "4i", 0.2091, 0, 0.0505], ["In", "4i", 0.4011, 0, 0.9677], ["In", "8j", 0.0964, 0.251, 0.5449], ["Ga", "4i", 0.2524, 0, 0.5626], ["Bi", "2a", 0, 0, 0]], "relaxed_in": "r²SCAN", "starting_structure": "a calculated one from the Alexandria database"}, "ground_state": {"method": "r²SCAN", "program": "our DFT code", "energy_above_hull_meV_per_atom": 91, "magnetic_order": "none"}, "notes_on_the_results": {"notes": ["Part of In 5p lies far down, among the s bands, which pull its lower mark down to −8.7 eV, so that isn't given as a value.", "Within 1.5 eV of the Fermi level the density of states, per eV and atom and averaged over about 0.1 eV, is highest (0.51) at +0.50 eV. Within 1.5 eV of the Fermi level it is lowest (0.42) at +1.40 eV."]}, "run_times": {"this_property": ["Our DFT code, r²SCAN single point with density of states (11 atoms, 252 k-points, 1,452-point k-mesh for the density of states): 52 s on 16 vCPUs (AMD EPYC)."]}}